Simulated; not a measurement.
{"formula": "FeSbO4", "space_group": "Cmmm", "property": "quasiparticle band gap", "method": {"name": "G₀W₀ from r²SCAN, without phonons or spin–orbit coupling, but for the values that name the coupling", "program": "VASP 6.6.1", "known_error": "In our tests on 16 magnetic insulators of 3d metals, G₀W₀ from r²SCAN missed the measured gap, mostly an optical one, by 0.35 eV on average and by 1.1 at worst, and was usually too narrow."}, "notes": ["The d orbitals of Fe are filled as in the ground state, but neither r²SCAN nor G₀W₀ has a U.", "Whether the gap is direct is judged in the zone of the magnetic cell, which is twice as large as the crystal's primitive cell and folds its bands.", "Excitations within a partly filled d shell can absorb light far below this gap.", "VASP gives the quasiparticle levels, in the ground state's magnetic order, and our own scripts extrapolate them in k-points and basis and interpolate them between k-points.", "The remaining notes are on the crystal's structure and ground state.", "r²SCAN+U can choose the wrong magnetic order, or give one to a crystal that really has none."], "caution": "Some of these results are doubtful; see the notes after them.", "structure": {"cell": {"a": 6.452, "b": 6.693, "c": 3.091}, "sites": [["Fe", "2a", 0, 0, 0], ["Sb", "2c", 0.5, 0, 0.5], ["O", "4h", 0.1968, 0, 0.5], ["O", "4i", 0, 0.3075, 0]], "relaxed_in": "r²SCAN+U (U = 2.5 eV on Fe)", "starting_structure": "a calculated one from the Materials Project"}, "values": {"band_gap_eV": 3.03, "gap_type": "direct, or nearly so", "least_direct_gap_eV": 3.03, "numerical_error_eV": 0.11, "band_gap_with_spin_orbit_eV": 3.02, "band_gap_in_r²SCAN_eV": 1.59, "quasiparticle_weight_at_valence_top": 0.71, "quasiparticle_weight_at_conduction_bottom": 0.7}, "ground_state": {"method": "r²SCAN+U", "program": "our DFT code", "energy_above_hull_meV_per_atom": 0, "band_gap_eV": 2.33, "band_gap_with_spin_orbit_eV": 2.33, "magnetic_order": "antiferromagnetic"}, "notes_on_the_results": {"notes": ["Other k-points, in another valley or along a flat band, lie so near an edge in energy that whether the gap is direct is too close to tell.", "By their charge within the atoms' spheres, the states at the top are 52% O p and 33% Fe d, and those at the bottom 52% Fe d, 12% O p and 12% Sb s. In these runs r²SCAN's own gap is 1.59 eV, and these two states lie 1.64 eV apart in it. The electrons' permittivity ε∞, in the RPA on r²SCAN's orbitals, is 5.3 on the finest mesh, and 5.6 on the one before. The quasiparticles' weights Z are 0.71 at the top and 0.70 at the bottom.", "Convergence: meshes of 8 and 12 k-points, with the screening and the empty bands cut off at 100 eV, put the two edge states 3.14 eV apart. Extrapolating the mesh changes that by +0.03 eV, and extrapolating the basis by −0.15 eV. These steps are numerical, and only their sum is G₀W₀'s gap. The basis's effect was found on a coarse mesh, with cutoffs of up to 400 eV, and carried to these states by a fit on their orbitals. The gap's numerical error is about ±0.11 eV, mostly from the basis.", "With spin–orbit coupling and the spins along c, the gap is 3.02 eV. The shifts are those of like states in self-consistent r²SCAN+U, at the edges' k-points and others near them in energy. That run has a U of 4 eV, starts from the collinear filling of the d orbitals, and tries no other."]}, "run_times": {"this_property": ["Our DFT code, r²SCAN+U single point with band energies (12 atoms, 288 k-points, bands at 3 k-points, spin-polarised): 9 s on 16 vCPUs (AMD EPYC)."]}}